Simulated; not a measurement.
{"formula": "Ti4TaCo5", "space_group": "P4/mmm", "property": "magnetocrystalline anisotropy and orbital moments", "method": {"name": "r²SCAN with spin–orbit coupling, in the projected form, by second variation, summed by tetrahedra", "program": "dft", "known_error": "On 20 ferromagnetic metals in our tests, given their measured structures and orders, it had the measured easy direction for 16 and the anisotropy constant within a factor of two for 10, but another order can reverse its sign. r²SCAN has no unique form for spins that can tilt. On 60 random magnets with small cells, in the DFT code but with smearing, older PAW data and coarser k-meshes, the spin–orbit part in its multicollinear form, which we trust less, differed from the projected form's by a median of 21%, and had the other sign for 6. In the projected form, second variation came within 10% of self-consistent runs for 56 of the 58 of those that had both."}, "notes": ["With so heavy an element, second variation can be a third off a self-consistent result.", "The anisotropy is for 0 K, and includes the dipolar energy. We haven't tested the orbital moments against measurements.", "An element's sites are numbered as they come in the structure.", "The remaining notes are on the crystal's structure and ground state.", "r²SCAN puts the magnetic metals Cr, Fe and Co too low in energy beside many of their compounds, so one that has been made can seem unstable, most of all where that element is among its competing phases.", "r²SCAN can give a metal moments that are too large, or that the real one lacks, and can choose the wrong order."], "values": {"anisotropy_constant_MJ_per_m3": -0.84, "anisotropy_energy_meV_per_magnetic_atom": -0.14, "easy_plane_at_right_angles_to": "c", "direction_is_clear_of_the_k_point_error": true, "field_that_turns_it_out_of_the_plane_T": 4.5, "spin_magnetisation_T": 0.47, "orbital_moments_μB": {"spins along c": {"Ti1": -0.006, "Ti2": -0.013, "Ta": -0.061, "Co1": 0.043, "Co2": 0.068, "Co3": 0.042}, "spins along [110]": {"Ti1": -0.018, "Ti2": -0.01, "Ta": -0.066, "Co1": 0.044, "Co2": 0.069, "Co3": 0.043}}}, "structure": {"cell": {"a": 3.005, "c": 15.039}, "sites": [["Ti", "2g", 0, 0, 0.2033], ["Ti", "2g", 0, 0, 0.401], ["Ta", "1a", 0, 0, 0], ["Co", "1d", 0.5, 0.5, 0.5], ["Co", "2h", 0.5, 0.5, 0.1052], ["Co", "2h", 0.5, 0.5, 0.3022]], "relaxed_in": "r²SCAN", "starting_structure": "a calculated one from the Alexandria database"}, "ground_state": {"method": "r²SCAN", "program": "dft", "energy_above_hull_meV_per_atom": 4, "magnetic_order": "ferromagnetic"}, "notes_on_the_results": {"notes": ["Spin–orbit coupling is added to the collinear state by second variation. In r²SCAN the spin moments within atomic spheres are Ti1 −0.23, Ti2 −0.30, Ta 0.17, Co1 1.44, Co2 1.54, Co3 1.42 μB.", "The spins lie in the plane at right angles to c. Along c they cost 0.143 meV per magnetic atom more, so K = −0.84 MJ/m³, to within about 0.04 from the k-points and how they are summed.", "In meV per magnetic atom, the energy along [110] less that along c is made of −0.155 from spin–orbit coupling in second variation with smearing, +0.013 from removing the smearing and −0.001 from the dipolar fields between the atoms (without a sample's shape). Half the change in each element's spin–orbit energy is Ti +0.009, Ta −0.183, Co +0.022. That splits what two elements cause together equally between them, and would add up to the first part if second order were exact.", "Orbital moments are means over a site's atoms, projected on orthogonalised (Löwdin) atomic orbitals, in second variation, and positive where parallel to the atom's spin.", "As a magnet it has no easy axis, and so no magnetic hardness.", "The dipolar part is summed over the spin density of the run without spin–orbit coupling. It leaves out each atom's field on itself, taking an atom to be all the points that lie nearest to it.", "In its projected form, r²SCAN sees the spin density only along the direction that is being tested, so a tilt of the spins away from that direction has no exchange field.", "The finest k-mesh has 7,776 points. The directions' energies are summed on it by tetrahedra, which have no smearing but converge more slowly with the k-mesh. The density, the spin and orbital moments and the elements' shares have a Gaussian smearing of 0.1 eV. The PAW data and the cutoff, of 561 eV, are the defaults of the DFT code."]}, "run_times": {"this_property": ["r²SCAN single point (10 atoms, 288 k-points, spin-polarised): 21 s on 4 vCPUs (Intel Xeon).", "NumPy and SciPy, dipolar sum over the spin density: 5 s on 4 vCPUs (Intel Xeon).", "r²SCAN single point with force-theorem magnetic anisotropy, continued from the converged state, 2 runs (10 atoms, 288 k-points, spin-polarised): 4.0 min (2,304-point k-mesh for the non-self-consistent bands) and 8.8 min (7,776-point k-mesh for the non-self-consistent bands) on 4 vCPUs (Intel Xeon).", "Together these used 53 vCPU-minutes."]}}